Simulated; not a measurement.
{"formula": "RuSb2", "space_group": "Pnnm", "property": "relaxed structure and ground state", "method": {"name": "r²SCAN0", "program": "dft", "in_general": "The crystal is relaxed with density functional theory in a plane-wave PAW code, using r²SCAN0, a hybrid of r²SCAN with a quarter of exact exchange, with spin. DFT starts from a learned potential's guess (PET-MAD or PET-OMat) where that lies near the starting structure, and from the starting structure too where the guess goes far. A few collinear magnetic orders are tried wherever a moment survives, and the relaxation keeps the starting symmetry unless such an order lowers it. All this is at 0 K, for perfectly ordered crystals, without zero-point energy, spin–orbit coupling, a Hubbard U or long-range dispersion forces. Here r²SCAN relaxes each crystal first and searches its magnetic orders. r²SCAN0 then relaxes it again on a coarser k-mesh, and its energy is corrected to the usual mesh by the change that r²SCAN shows between the two. In HSE06, where we tested it, that leaves an error of about 2 meV per atom in an insulator, and up to 20 in a metal. Where both functionals give a crystal no moments and a gap of over 0.15 eV, and r²SCAN shows that the coarser mesh displaces its structure, that is corrected in the same way."}, "values": {"volume_Å3_per_atom": 20.88, "density_g_per_cm3": 9.13, "formation_energy_eV_per_atom": -0.512, "band_gap_eV": 1.25, "least_direct_gap_eV": 1.69, "magnetic_order": "none"}, "structure": {"cell": {"a": 5.916, "b": 6.663, "c": 3.179}, "sites": [["Ru", "2a", 0, 0, 0], ["Sb", "4g", 0.1822, 0.3596, 0]], "relaxed_in": "r²SCAN0", "starting_structure": "a measured one from the Crystallography Open Database", "before_relaxation": {"space_group": "Pnnm", "cell": {"a": 5.951, "b": 6.674, "c": 3.179}, "sites": [["Ru", "2a", 0, 0, 0], ["Sb", "4g", 0.1812, 0.359, 0]]}}, "measured": ["Measured at an unlisted temperature: a = 5.951 Å, b = 6.674 Å and c = 3.179 Å (Acta Chemica Scandinavica A 31, 253, 1977; COD 9009915). The relaxed volume is 0.8% smaller. In the measured cell, the relaxed fractional coordinates put every atom within 0.01 Å of its measured place."], "notes_on_the_results": {"notes": ["Relaxed RuSb₂: space group Pnnm, 6 atoms in the primitive cell, 20.88 Å³ per atom, 9.13 g/cm³", "Neighbours: Ru has 6 Sb at 2.63 Å and 2 Ru at 3.18 Å. Sb has 3 Ru at 2.63 Å and 3 Sb (1 at 2.85 and 2 at 3.18 Å).", "Formation energy: −0.512 eV per atom, from hcp Ru (space group P6_3/mmc) and rhombohedral Sb (space group R-3m).", "Magnetism: no moments. No lower state with moments came from a search in r²SCAN, or from a start with high spins in r²SCAN0.", "r²SCAN had relaxed the crystal to 21.50 Å³ per atom.", "Band gap (r²SCAN0): 1.25 eV, indirect, from the zone-boundary point k = (0.5, 0.5, 0.5) to a point near k = (0, 0, 0.28). The least direct gap is 1.69 eV, at a point near k = (0, 0.3, 0.27). On this structure r²SCAN's gap is 0.13 eV, and its least direct gap is 0.60 eV. Here k is in the reciprocal axes of the conventional cell."]}, "run_times": {"this_calculation": ["r²SCAN single point, 5 runs (6 atoms): from 6 s (72 k-points) to 11 s (72 k-points, spin-polarised) on 4 vCPUs, summing to 40 s.", "r²SCAN relaxation (6 atoms, 160 k-points, 6 steps): 28 s on 4 vCPUs (AMD EPYC).", "r²SCAN0 single point, 4 runs (6 atoms): from 16 s (108 k-points) to 1.9 min (72 k-points, spin-polarised) on 16 vCPUs, summing to 4.2 min.", "r²SCAN0 relaxation (6 atoms, 72 k-points, 6 steps): 2.0 min on 16 vCPUs (AMD EPYC).", "r²SCAN single point with band energies, 2 runs (6 atoms, 200 k-points): 6 s (bands at 21 k-points) and 11 s (bands at 166 k-points) on 4 vCPUs (AMD EPYC).", "r²SCAN0 single point with band energies (6 atoms, 108 k-points, bands at 8 k-points): 47 s on 16 vCPUs (AMD EPYC).", "Together these used 1.9 vCPU-hours."]}}